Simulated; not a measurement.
{"formula": "Pb2MgTeO6", "space_group": "R-3", "property": "electric field gradients and quadrupole couplings", "method": {"name": "r²SCAN", "program": "dft", "known_error": "In our tests on 74 crystals, 83 quadrupole couplings of various elements lay typically 10% from the measured ones, and within 25% four times in five, though small ones can be far off."}, "notes": ["The gradients are for atoms at rest. Vzz is the tensor's principal value of largest size. A coupling is the size of eQVzz/h, for the isotope's tabulated quadrupole moment Q (Stone, IAEA, INDC(NDS)-0833, 2021).", "Spin–orbit coupling is left out, which can move the gradients at and beside Pb and Te. In our tests it moved some heavy elements' by next to nothing, and Bi's in Bi₂Se₃ by over half.", "We haven't compared a gradient at Pb with measurement, so the known error doesn't cover it.", "The remaining notes are on the crystal's structure and ground state.", "The gap in r²SCAN is typically 20 to 30% too narrow, by our tests."], "values": {"sites": {"Pb": {"Vzz_1e21_V_per_m2": 5.02, "asymmetry": 0.0}, "Mg": {"Vzz_1e21_V_per_m2": 0.106, "asymmetry": 0.0, "Vzz_axis": "along c", "isotope": "25Mg", "quadrupole_coupling_size_MHz": 0.508, "highest_NQR_line_MHz": 0.152}, "Te": {"Vzz_1e21_V_per_m2": 0.137, "asymmetry": 0.0}, "O": {"Vzz_1e21_V_per_m2": 9.91, "asymmetry": 0.01, "isotope": "17O", "quadrupole_coupling_size_MHz": 6.13, "highest_NQR_line_MHz": 1.84}}}, "structure": {"cell": {"a": 5.668, "c": 13.778}, "sites": [["Pb", "6c", 0, 0, 0.2516], ["Mg", "3a", 0, 0, 0], ["Te", "3b", 0, 0, 0.5], ["O", "18f", 0.0158, 0.4714, 0.2475]], "relaxed_in": "r²SCAN", "starting_structure": "a calculated one from the Alexandria database"}, "ground_state": {"method": "r²SCAN", "program": "dft", "energy_above_hull_meV_per_atom": 2, "magnetic_order": "none"}, "run_times": {"this_property": ["r²SCAN single point with electric field gradients (10 atoms, 7×7×7 k-mesh): 18 s on 4 vCPUs (Intel Xeon)."]}}